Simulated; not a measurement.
{"formula": "YPd4Ga6", "space_group": "P-6m2", "property": "Bader charges", "method": {"name": "r²SCAN, with Bader's analysis of the density", "program": "our DFT code", "known_error": "In our tests on over 100 crystals, our DFT code's and VASP's mean charges of an element differed by 0.01 e in the median, and by about 0.3 e at most, in perchlorates, where our DFT code's match a calculation with all the electrons."}, "notes": ["Sites are numbered by element in the order of the structure's list, and are given only where an element's atoms differ by 0.05 e or more.", "A Bader charge is not an oxidation state: in a salt it's usually smaller, and in an alloy it also counts how the atoms share the space.", "Our own script averages the atoms' charges, and gives any maximum of the density on a bond between two like atoms of a non-metal or metalloid to those atoms.", "Electrons between the atoms, as in an electride, count as an atom's unless the density has a maximum there."], "structure": {"cell": {"a": 7.301, "c": 3.993}, "sites": [["Y", "1a", 0, 0, 0], ["Pd", "1c", "1/3", "2/3", 0], ["Pd", "3k", 0.7985, 0.2015, 0.5], ["Ga", "3j", 0.5346, 0.4654, 0], ["Ga", "3k", 0.1971, 0.8029, 0.5]], "relaxed_in": "r²SCAN", "starting_structure": "a calculated one from the Alexandria database"}, "values": {"mean_charges_e": {"Y": 1.78, "Pd": -0.94, "Ga": 0.33}, "charges_of_unlike_sites_e": {"Pd1": -1.04, "Pd2": -0.91, "Ga1": 0.43, "Ga2": 0.24}, "mean_basin_volumes_Å3": {"Y": 16.5, "Pd": 19.7, "Ga": 14.8}}, "ground_state": {"method": "r²SCAN", "program": "our DFT code", "energy_above_hull_meV_per_atom": 58, "magnetic_order": "none"}, "run_times": {"this_property": ["Our DFT code, r²SCAN single point with Bader charges (11 atoms, 637 k-points): 34 s on 4 vCPUs (AMD EPYC)."]}}